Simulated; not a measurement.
{"material": "amorphous SiO₂/largely crystalline HfO₂ with an oxide layer of 75% Sm and 25% Ta", "family": "dipole layers between amorphous silica and largely crystalline hafnia", "design": {"dopant": "Sm", "codopant": "Ta", "share": 25}, "added_cations_1e14_per_cm2": {"Sm": 5.44, "Ta": 1.81}, "method": "Learned potentials made this structure. NEP89 quenched the two films, and PET-MAD relaxed them, and then, with every mass set to 25 u, melted the middle of the stack at 5000 K, held it at 3200 K for 4.5 ps, cooled it to 1400 K in 9 ps and then to 100 K, and relaxed it. r²SCAN in our DFT code at 500 eV (PAW, Γ point, dipole correction) then relaxed it for up to 12 steps, towards 0.12 eV/Å. Atoms tagged 0 stayed where the potentials put them, and those tagged 2 moved as one body. The undoped stacks' and crystalline oxides' values were calculated beforehand in our DFT code, with the same PAW files. A threshold shift is the vacuum step of a blank, which is the same stack with a layer of HfO₂, less this stack's. The learned potential is poor for open 4f shells, so it melted Y in place of Sm, and only the DFT relaxation tells the two apart. There Sm is trivalent, with its 4f electrons held in the core, so their levels are left out of the gap.", "check_against_measurements": "This method missed its check: for six elements, differences between mean shifts were 0.32 V off, where 0.25 was allowed and predicting no change gives 0.44. That supports a large change's direction, and not its size. The other quantities are unchecked. No measured shift was compared for Sm.", "limits": "There is no silicon channel, gate metal or fixed charge, and the layer was put at the interface by hand. The potentials have no explicit long-range electrostatics. PET-MAD's energies favour large dipoles more than r²SCAN's do, so it probably exaggerates differences between layers. The slab's free faces can set its gap. The melt's height is fixed by an assumed volume for each oxide, which the added thickness mostly repeats.", "note": "This is one small glass. Its step scatters from glass to glass by 0.6 to 1.2 V, depending on the layer, so only the mean of many is a prediction. A state's shares are as our DFT code divides it among the atoms, and another division would give other shares.", "caution": "Some of these results are doubtful; see the notes after them.", "zero_of_the_shifts": "The blank only adds HfO₂ to HfO₂, which should shift nothing, yet its vacuum step lies 0.26 ± 0.05 V from that of the stack with no layer, for an unknown cause. So the zero of these shifts is unsure by about that much, and those from the blank were mostly more negative than the measured ones.", "threshold_shift_of_all_cells_V": {"mean": -0.351, "standard_error": 0.07, "cells": 128, "mean_from_the_stack_with_no_layer": -0.087}, "r2SCAN": {"vacuum_step_hafnia_less_silica_eV": -1.791, "slab_gap_eV": 4.08, "highest_filled_state_shares": {"O": 0.95, "Si": 0.02, "Hf": 0.0, "Sm": 0.02, "Ta": 0.0}, "lowest_empty_state_shares": {"O": 0.4, "Si": 0.0, "Hf": 0.6, "Sm": 0.0, "Ta": 0.0}, "threshold_shift_V": 0.376, "largest_force_left_eV_per_angstrom": 0.247, "dopants": {"Sm": {"effective_coordination_number": 4.88, "oxygen_bond_angstrom": 2.308, "share_of_its_oxygens_on_Si": 0.39, "share_of_its_oxygens_on_Hf": 0.39}, "Ta": {"effective_coordination_number": 4.84, "oxygen_bond_angstrom": 1.941, "share_of_its_oxygens_on_Si": 0.09, "share_of_its_oxygens_on_Hf": 0.55}}, "Si_O_Si_bridges": 44, "oxygens_on_one_Si": 8, "O_O_bonds": 0}, "structure_from_the_learned_potentials": {"cell_angstrom": [10.5, 10.5, 29.0], "elements": "O O O O O Si Si O Si Si Si O Si Si O O O Si O Si Si O O Si Si Si O O O O O Si O O O O O O O O Si O O O Si O O O O O O O O Si O O O Si Si O Si Si Si O Si O Si O O O O O Hf O O O Hf O Hf O O O O O O O Hf O O O Hf Hf O O O O Hf O O O O O O Hf Hf O Hf O Hf O O Hf O O Hf Hf O O Hf O Hf O Hf O Hf O Hf O O Hf O Hf O O Hf O O O O O O O Hf Hf Sm O O O O O O O O Sm O Sm Sm Sm Ta O O O Sm O Ta O", "tags": "1010110000001111001011010011000100110011101000010101110010110100101101102112222212121122122122212121111111122221112221122112111222121212212112111111111111111111111111", "positions_angstrom": [[8.422, 6.35, 12.101], [6.463, 9.793, 5.094], [7.835, 7.622, 14.39], [7.145, 3.904, 5.474], [5.646, 2.94, 12.846], [9.442, 0.892, 8.895], [5.062, 9.721, 5.932], [4.737, 3.018, 6.018], [2.286, 0.317, 6.011], [1.471, 7.931, 7.28], [6.609, 5.971, 8.367], [3.157, 4.156, 7.748], [2.444, 5.364, 11.816], [8.625, 7.749, 12.916], [1.358, 8.282, 8.875], [3.545, 4.262, 12.323], [5.326, 6.929, 7.992], [5.747, 4.28, 6.209], [3.121, 6.855, 12.16], [3.699, 2.698, 7.207], [1.378, 9.645, 9.8], [2.341, 2.696, 9.763], [3.79, 0.089, 5.375], [4.845, 4.373, 13.265], [8.681, 3.822, 6.042], [6.807, 9.943, 8.361], [10.379, 10.324, 9.664], [7.954, 8.943, 12.009], [4.597, 8.189, 5.822], [6.177, 4.528, 7.76], [0.676, 4.201, 8.386], [3.437, 1.506, 9.608], [8.748, 3.639, 7.662], [8.982, 10.395, 5.154], [1.116, 5.198, 12.677], [6.878, 5.856, 9.964], [1.889, 9.407, 6.723], [8.011, 6.479, 7.646], [9.689, 2.33, 9.626], [7.816, 0.651, 8.893], [2.142, 4.136, 9.041], [4.516, 2.015, 8.426], [4.341, 0.806, 13.622], [9.978, 0.842, 7.371], [9.97, 1.032, 5.755], [5.452, 10.163, 7.471], [8.366, 7.775, 5.331], [2.608, 0.149, 9.297], [2.732, 6.909, 7.028], [1.66, 9.336, 11.328], [0.962, 0.732, 5.147], [5.383, 5.95, 13.107], [4.238, 1.428, 10.999], [4.512, 7.381, 12.939], [9.45, 2.54, 5.395], [2.49, 1.681, 6.885], [6.407, 0.5, 12.008], [7.912, 9.303, 5.672], [6.522, 9.406, 11.436], [6.391, 9.304, 9.808], [9.066, 6.73, 6.386], [8.074, 5.24, 10.946], [4.341, 6.862, 6.683], [4.889, 5.607, 5.778], [5.056, 1.431, 12.365], [9.337, 5.275, 5.704], [9.712, 3.806, 8.941], [5.389, 8.412, 12.031], [0.046, 7.358, 6.716], [2.342, 5.26, 10.191], [9.334, 5.017, 9.927], [7.828, 9.237, 7.306], [9.57, 9.339, 22.366], [1.371, 9.203, 19.96], [0.015, 2.084, 16.253], [0.183, 0.59, 22.087], [6.902, 7.589, 23.457], [5.75, 2.339, 23.897], [4.311, 2.338, 22.377], [2.942, 9.331, 23.839], [9.065, 9.354, 20.133], [0.498, 5.84, 23.902], [1.62, 5.601, 19.545], [5.751, 5.843, 23.897], [2.168, 3.098, 15.036], [8.687, 8.075, 17.884], [6.902, 4.09, 23.463], [2.941, 5.834, 23.85], [0.987, 7.543, 18.082], [0.184, 4.088, 22.09], [9.567, 2.34, 22.369], [2.492, 7.475, 19.735], [2.905, 0.588, 21.892], [5.431, 4.088, 22.081], [2.942, 2.33, 23.856], [3.946, 9.315, 20.245], [9.569, 5.84, 22.365], [3.796, 0.4, 18.203], [0.498, 2.337, 23.906], [7.044, 2.693, 19.111], [5.637, 9.566, 16.484], [4.403, 4.11, 18.255], [9.382, 5.939, 20.26], [5.187, 2.051, 18.454], [0.838, 5.57, 17.51], [10.051, 9.645, 16.273], [10.41, 9.301, 18.281], [5.432, 7.586, 22.071], [4.313, 5.836, 22.376], [2.908, 7.576, 21.891], [8.189, 2.343, 23.835], [8.113, 7.454, 19.715], [4.444, 2.144, 16.547], [4.049, 5.811, 20.255], [1.65, 7.585, 23.476], [1.649, 4.085, 23.482], [8.158, 4.089, 21.878], [10.15, 5.557, 15.905], [5.341, 6.03, 18.487], [8.158, 0.594, 21.877], [6.899, 0.59, 23.46], [1.209, 0.438, 18.169], [2.503, 0.408, 19.795], [8.189, 9.34, 23.827], [2.829, 3.997, 19.73], [9.393, 2.348, 20.234], [8.04, 0.807, 19.769], [2.906, 4.077, 21.898], [0.499, 9.337, 23.904], [4.315, 9.336, 22.369], [1.581, 2.297, 19.958], [1.651, 0.586, 23.478], [8.456, 3.887, 14.401], [0.186, 7.59, 22.082], [8.406, 4.171, 19.733], [5.751, 9.339, 23.89], [8.19, 5.843, 23.829], [1.858, 3.557, 17.809], [8.16, 7.587, 21.875], [6.246, 7.895, 19.206], [6.361, 5.9, 16.851], [5.429, 0.59, 22.075], [0.229, 2.24, 18.344], [5.032, 9.258, 18.404], [0.257, 4.011, 14.301], [6.985, 5.566, 19.556], [9.188, 0.695, 18.227], [8.465, 0.425, 14.67], [10.26, 1.934, 13.52], [1.613, 10.34, 14.67], [6.281, 0.291, 19.005], [4.649, 4.304, 14.861], [2.548, 5.538, 16.444], [7.864, 9.236, 15.939], [9.78, 4.138, 18.262], [3.807, 0.018, 15.427], [1.676, 8.544, 13.212], [7.965, 5.644, 15.468], [3.352, 3.802, 16.186], [7.81, 3.822, 11.603], [10.126, 8.094, 13.288], [3.846, 8.271, 14.124], [8.089, 2.282, 13.052], [4.157, 2.269, 20.166], [10.387, 0.702, 15.036], [3.854, 7.551, 18.214]]}, "structure_after_r2SCAN": {"cell_angstrom": [10.5, 10.5, 29.0], "elements": "O O O O O Si Si O Si Si Si O Si Si O O O Si O Si Si O O Si Si Si O O O O O Si O O O O O O O O Si O O O Si O O O O O O O O Si O O O Si Si O Si Si Si O Si O Si O O O O O Hf O O O Hf O Hf O O O O O O O Hf O O O Hf Hf O O O O Hf O O O O O O Hf Hf O Hf O Hf O O Hf O O Hf Hf O O Hf O Hf O Hf O Hf O Hf O O Hf O Hf O O Hf O O O O O O O Hf Hf Sm O O O O O O O O Sm O Sm Sm Sm Ta O O O Sm O Ta O", "tags": "1010110000001111001011010011000100110011101000010101110010110100101101102112222212121122122122212121111111122221112221122112111222121212212112111111111111111111111111", "positions_angstrom": [[8.347, 6.078, 12.15], [6.463, 9.793, 5.094], [7.619, 7.5, 14.132], [7.145, 3.904, 5.474], [5.669, 2.68, 12.804], [9.462, 0.852, 8.897], [5.062, 9.721, 5.932], [4.737, 3.018, 6.018], [2.286, 0.317, 6.011], [1.471, 7.931, 7.28], [6.609, 5.971, 8.367], [3.157, 4.156, 7.748], [2.592, 5.257, 11.709], [8.555, 7.583, 12.772], [1.327, 8.253, 8.863], [3.59, 4.045, 12.148], [5.326, 6.929, 7.992], [5.747, 4.28, 6.209], [3.424, 6.654, 11.938], [3.699, 2.698, 7.207], [1.38, 9.584, 9.817], [2.341, 2.654, 9.749], [3.79, 0.089, 5.375], [4.847, 4.083, 13.153], [8.681, 3.822, 6.042], [6.807, 9.943, 8.361], [10.39, 10.306, 9.696], [8.054, 8.722, 11.709], [4.597, 8.189, 5.822], [6.177, 4.528, 7.76], [0.676, 4.201, 8.386], [3.433, 1.455, 9.584], [8.748, 3.639, 7.662], [8.982, 10.395, 5.154], [1.313, 5.304, 12.664], [6.864, 5.903, 9.955], [1.889, 9.407, 6.723], [8.011, 6.479, 7.646], [9.69, 2.302, 9.642], [7.832, 0.609, 8.954], [2.141, 4.086, 9.011], [4.516, 2.015, 8.426], [4.418, 0.447, 13.454], [9.978, 0.842, 7.371], [9.97, 1.032, 5.755], [5.452, 10.163, 7.471], [8.366, 7.775, 5.331], [2.585, 0.104, 9.296], [2.732, 6.909, 7.028], [1.66, 9.158, 11.311], [0.962, 0.732, 5.147], [5.515, 5.628, 13.093], [4.276, 1.312, 10.933], [4.692, 7.117, 12.895], [9.45, 2.54, 5.395], [2.49, 1.681, 6.885], [6.463, 0.286, 11.861], [7.912, 9.303, 5.672], [6.571, 9.203, 11.316], [6.343, 9.181, 9.713], [9.066, 6.73, 6.386], [7.983, 5.114, 10.871], [4.341, 6.862, 6.683], [4.889, 5.607, 5.778], [5.113, 1.194, 12.276], [9.337, 5.275, 5.704], [9.717, 3.783, 8.934], [5.553, 8.174, 12.018], [0.046, 7.358, 6.716], [2.344, 5.227, 10.12], [9.326, 4.965, 9.948], [7.828, 9.237, 7.306], [9.406, 8.863, 22.046], [1.253, 8.726, 19.614], [-0.063, 1.708, 15.947], [0.019, 0.113, 21.767], [6.738, 7.112, 23.137], [5.586, 1.862, 23.576], [4.147, 1.861, 22.057], [2.778, 8.854, 23.519], [8.942, 8.9, 19.845], [0.334, 5.363, 23.582], [1.476, 5.142, 19.205], [5.587, 5.366, 23.576], [2.267, 2.264, 14.803], [8.619, 7.649, 17.603], [6.739, 3.613, 23.142], [2.777, 5.357, 23.53], [0.918, 7.073, 17.709], [0.02, 3.611, 21.77], [9.404, 1.863, 22.049], [2.378, 6.997, 19.395], [2.741, 0.111, 21.571], [5.267, 3.611, 21.761], [2.778, 1.853, 23.535], [3.796, 8.834, 19.937], [9.405, 5.363, 22.045], [3.674, -0.034, 17.907], [0.335, 1.86, 23.586], [6.95, 2.223, 18.763], [5.573, 9.219, 16.323], [4.235, 3.689, 17.941], [9.261, 5.466, 19.936], [5.104, 1.592, 18.205], [0.6, 5.115, 17.192], [10.075, 9.282, 15.98], [10.341, 8.822, 17.922], [5.268, 7.109, 21.751], [4.15, 5.359, 22.056], [2.744, 7.099, 21.571], [8.026, 1.866, 23.514], [8.008, 6.995, 19.394], [4.502, 1.741, 16.295], [3.899, 5.356, 19.94], [1.487, 7.108, 23.156], [1.485, 3.608, 23.162], [7.994, 3.613, 21.557], [9.838, 5.243, 15.691], [5.244, 5.57, 18.163], [7.994, 0.117, 21.557], [6.735, 0.113, 23.14], [1.093, 0.002, 17.872], [2.367, -0.044, 19.482], [8.026, 8.863, 23.507], [2.679, 3.539, 19.421], [9.255, 1.857, 19.91], [7.934, 0.307, 19.451], [2.742, 3.6, 21.578], [0.336, 8.86, 23.584], [4.151, 8.859, 22.048], [1.433, 1.839, 19.658], [1.487, 0.109, 23.158], [8.626, 3.507, 13.964], [0.022, 7.113, 21.762], [8.276, 3.697, 19.417], [5.587, 8.863, 23.57], [8.026, 5.366, 23.509], [1.764, 3.071, 17.52], [7.997, 7.11, 21.555], [6.141, 7.423, 18.901], [6.23, 5.43, 16.531], [5.265, 0.113, 21.755], [0.09, 1.764, 18.021], [4.919, 8.796, 18.146], [0.396, 3.731, 14.169], [6.873, 5.093, 19.236], [9.016, 0.207, 17.855], [8.544, 0.116, 14.272], [10.47, 1.591, 13.194], [1.58, 9.87, 14.399], [6.114, -0.164, 18.849], [4.475, 4.011, 14.714], [2.013, 4.839, 15.786], [7.802, 9.046, 15.736], [9.669, 3.661, 17.966], [3.685, -0.335, 15.259], [1.667, 7.971, 13.077], [7.711, 5.296, 14.889], [3.219, 3.254, 15.952], [7.568, 3.659, 11.302], [10.021, 7.902, 13.233], [3.956, 7.887, 14.094], [8.311, 1.938, 12.509], [4.017, 1.834, 19.872], [10.423, 0.342, 14.671], [3.745, 7.076, 17.871]]}, "notes_on_the_results": {"known_limit": "Where our DFT code holds a lanthanide's 4f shell in the core, it uses pslibrary's PAW files with an added f projector. That projector was set by agreement with VASP, so a repeat in VASP isn't wholly independent. "}, "run_times": ["melt and quench of 2 cells with the learned potential PET-MAD, 64 runs (166 atoms): 3,091 to 5,809 s each on 4 vCPUs (AMD EPYC, Intel Xeon).", "r²SCAN relaxation in our DFT code, 128 runs (166 atoms): 147 to 1,119 s each on 16 vCPUs (AMD EPYC, Intel Xeon).", "HSE06 single point in our DFT code, 4 runs (166 atoms): 480 to 665 s each on 16 vCPUs (AMD EPYC)."]}